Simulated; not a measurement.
{"formula": "MnGa2F6", "space_group": "C2/c", "property": "altermagnetism and spin splitting", "method": {"name": "r²SCAN+U (U = 1.7 eV on Mn)", "program": "dft", "known_error": "Its classing of a given order agreed with a second analysis for all 137 antiferromagnets in our tests, so it is as sure as the calculated order and structure."}, "notes": ["In the calculated order, spins are opposed in all of the Mn–Mn pairs at 5.02 Å and in none at 5.09 Å. The real crystal's pattern can be another.", "The remaining notes are on the crystal's structure and ground state.", "In our tests on five chlorides and bromides, the gap in r²SCAN with a U was up to 1.5 eV too narrow. We have tested no fluoride, whose gap may be several eV too narrow.", "r²SCAN+U can choose the wrong magnetic order, or give one to a crystal that really has none."], "values": {"is_altermagnet": false, "largest_spin_moment_within_a_sphere_μB": 4.26}, "structure": {"cell": {"a": 10.929, "b": 7.982, "c": 6.862, "beta": 116.13}, "sites": [["Mn", "4e", 0, 0.2355, 0.25], ["Ga", "8f", 0.2125, 0.1708, 0.8358], ["F", "8f", 0.0713, 0.2527, 0.5903], ["F", "8f", 0.1428, 0.0415, 0.3032], ["F", "8f", 0.1608, 0.3851, 0.2614]], "relaxed_in": "r²SCAN+U (U = 1.7 eV on Mn)", "starting_structure": "a calculated one from the Alexandria database"}, "ground_state": {"method": "r²SCAN+U", "program": "dft", "energy_above_hull_meV_per_atom": 30, "magnetic_order": "antiferromagnetic"}, "notes_on_the_results": {"notes": ["It isn't an altermagnet, since a translation takes one spin's atoms to the other's, which makes the two spins' bands the same at every k-point. None of the orders that were searched is one."]}}